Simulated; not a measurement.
{"formula": "Ac2NpO6", "space_group": "Pnnm", "property": "effective masses", "method": {"name": "r²SCAN without spin–orbit coupling or phonons, as the bare bands' conductivity masses, averaged over each edge's carriers at 300 K", "program": "The DFT code and BoltzTraP2 26.3.1"}, "notes": ["A carrier's mass is the harmonic mean over directions.", "The distance to the next band is the least at one k-point, among the states within 0.1 eV of the edge.", "A density-of-states mass is that of one band with both spins which would hold as many carriers.", "The moments are held in their order, which a real crystal may have lost at 300 K. Another order, even of nearly the same energy, can halve or double a heavy mass.", "Values are capped at 50 mₑ. A heavier mass is only rough, and the interpolation's noise can make it far too light.", "In reality an actinide's 5f bands are much changed by spin–orbit coupling and by correlation, which are left out, so the figures for any edge that is made of them are only a rough guide.", "Coordinates of k are in the reciprocal axes of the conventional cell.", "The remaining notes are on the crystal's structure and ground state.", "A partly filled 5f shell has several states in r²SCAN, and a calculation can end in one that is up to 0.1 eV per atom above the lowest, with another gap and another ranking of the magnetic orders.", "The ground state's moments on neptunium are the spins alone, without the orbital moments that spin–orbit coupling brings. The real moments on neptunium, and their order, may be quite different, or they may vanish.", "r²SCAN puts the filled 5f levels of neptunium too high and the empty ones too low, so the real gap may be much wider than r²SCAN's, as it was by 1.5 to 2 eV in our tests of three dioxides.", "With spin–orbit coupling a gap in r²SCAN is usually too narrow, so it needn't be nearer the real one than the gap without.", "r²SCAN can choose the wrong magnetic order, or give one to a crystal that really has none."], "caution": "Some of these results are doubtful; see the notes after them.", "values": {"electron_mass_mₑ": 12, "electron_masses_by_direction_mₑ": {"along a": 5.5, "along c": 25, "along b": 47}, "electron_density_of_states_mass_mₑ": 8.1, "effective_density_of_conduction_states_at_300_K_per_cm3": 5.8e+20, "conduction_bottom_at": "Γ", "distance_to_the_next_conduction_band_of_its_spin_eV": 0.0, "distance_to_the_conduction_bottom_of_the_other_spin_eV": 0.07, "hole_mass_mₑ": "over 50", "hole_masses_by_direction_mₑ": {"along b": "over 50", "along a": "over 50", "along c": "over 50"}, "hole_density_of_states_mass_mₑ": 24, "effective_density_of_valence_states_at_300_K_per_cm3": 3e+21, "valence_top_at": "Γ", "distance_to_the_next_valence_band_of_its_spin_eV": 0.0, "distance_to_the_valence_top_of_the_other_spin_eV": 0.66}, "structure": {"cell": {"a": 6.097, "b": 6.189, "c": 9.588}, "sites": [["Ac", "4e", 0, 0, 0.2842], ["Np", "2c", 0, 0.5, 0], ["O", "4g", 0.2878, 0.341, 0], ["O", "8h", 0.1458, 0.6887, 0.1561]], "relaxed_in": "r²SCAN", "starting_structure": "a calculated one from the Alexandria database"}, "ground_state": {"method": "r²SCAN", "program": "dft", "energy_above_hull_meV_per_atom": 0, "magnetic_order": "ferromagnetic", "kind_of_order_is_decided_in_this_method": false}, "notes_on_the_results": {"notes": ["Holes, whose edge lies at Γ: 63 mₑ along b, 770 along a and 4100 along c, with a harmonic mean of 170. Their density-of-states mass, that of one band with both spins which would hold as many carriers as all their valleys do, is 24.2 mₑ. Two bands of one spin meet at the edge, to within 5 meV. The other spin's edge lies about 0.66 eV lower.", "HSE06 puts the valence top at zone-boundary point k = (0, 0, 0.5), so the holes' masses may differ from these.", "The gap of these bands, 2.12 eV, is well under HSE06's, 4.06, so their edges may be other states than the real ones, or have other shapes.", "The remaining notes are on the crystal's structure and ground state.", "The magnetic order is undecided, since the lowest states are too close to rank with confidence."], "on_the_method": {"known_error": "We have no test on magnets or on bands as narrow as its electrons' and holes', whose masses depend strongly on the functional, and whose real carriers often hop as small polarons."}}, "run_times": {"this_property": ["r²SCAN single point with band energies, 4 runs (18 atoms, 96 k-points, spin-polarised): from 65 s (bands at 36 k-points) to 3.0 min (bands at 320 k-points) on 16 vCPUs, summing to 6.6 min.", "BoltzTraP2, band interpolation and Boltzmann transport (18 atoms, 18 bands, 130 irreducible k-points): 6 s on 4 vCPUs (AMD EPYC).", "Together these used 1.8 vCPU-hours."]}}